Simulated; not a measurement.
{"title": "Selective deposition: RuO₄ [ruthenium tetroxide] on a layer of the inhibitor nPrCOOH [butanoic acid] on amorphous Si₃N₄ with 4.3 NH₂ and 4.3 NH per nm²", "layer": {"each_molecule_binds_by": "nPrCOOH + NH₂* → C₄H₇O₂* + NH₃", "molecules_in_the_full_cell": 5, "molecules_per_nm2": 4.3, "note": "The layer is taken as given here, whether or not it would form and last at a process's temperature."}, "notation": "A star marks what is bound to the surface, and an inhibitor's group is written as its formula in square brackets.", "series": [{"series": "Selective deposition: RuO₄ [ruthenium tetroxide] on a layer of nPrCOOH [butanoic acid] on each surface", "what_changes": "the surface"}, {"series": "Selective deposition: each precursor on a layer of nPrCOOH [butanoic acid] on amorphous Si₃N₄ with 4.3 NH₂ and 4.3 NH per nm²", "what_changes": "the precursor"}, {"series": "Selective deposition: RuO₄ [ruthenium tetroxide] on a layer of each inhibitor on amorphous Si₃N₄ with 4.3 NH₂ and 4.3 NH per nm²", "what_changes": "the inhibitor"}], "method": {"slab": "The slab was cut from a glass that learned NEP potentials quenched from the melt, and that r²SCAN+rVV10 relaxed to zero stress. Its lower part is held, and the cut bonds there are capped with H. The learned PET-MAD-S 1.6 annealed both the glass and the slab's top, and r²SCAN+rVV10 then chose among several forms. Learned potentials proposed the layer's packing. For this record DFT relaxed all but the 39 held atoms of the slab's 155 (Si₃₁C₂₀H₅₃N₄₁O₁₀), in a periodic cell of 10.73 by 10.87 Å at 87° (1.16 nm²) that is 27.5 Å high. Those atoms and that height are the full layer's.", "dft": "Plane-wave PAW DFT, with a cutoff of 540 eV (around which the plane waves fade out), the Γ point alone, Gaussian smearing of 0.01 eV and a dipole correction. Each gas is one molecule in a box, at the same cutoff. Structures were converged on r²SCAN+rVV10's own forces, to 0.05 eV/Å, or at worst 0.1, unless a doubt says otherwise, by our optimiser, in which a learned potential only chooses the next point. Each energy is then a single point with a search for lower electronic states, magnetic ones included. The values in HSE06-D3(BJ), optB88-vdW and rev-vdW-DF2 are such single points on r²SCAN+rVV10's structures, and not those methods' own minima or saddles.", "search": "The structures were proposed by the potential PET-MAD (PET-MAD-S 1.6, learned from r²SCAN without spin), with D3(BJ) added. For binding, the whole precursor was dropped on the layer from up to 32 starts, and the lowest were briefly annealed with the layer. A reaction's own start counts as bound too, unless the potential's way in to it has a hump that would hinder it. A lower start behind such a hump is noted, or listed as a reaction if it binds by over 1.8 eV. Each search's energies count from the lowest, in DFT, of a few forms of the layer alone, among them any lower one that it had itself made. These reactions were searched, unless a note says otherwise: the sort that is fastest on the clean face and up to two others, at the roomiest places that the layer leaves, and the likeliest of a few sorts of attack on the inhibitor. For each, the precursor was lowered into the layer from up to 32 starts, held with its bonds half made, and annealed. The lowest structures were climbed to saddles, or scanned along those bonds. Where the top was low, the precursor was also drawn back out by stages, to look for a higher point on its way in. DFT then converged the best path's top and its products, but didn't follow the path between them. A saddle has a negative curvature in DFT along the reacting bonds, and may have soft unstable motions besides. Where none was reached, the top is a structure that springs held, without the springs' energy, which can lie above or below the true saddle. Where the way in has a top too, the values are for the one whose free energy at 500 K is estimated to be higher, and each rate takes whichever is higher by its own method and temperature. A second learned potential also annealed some of the best structures, and its structure is used where DFT found that clearly lower. A lower pose or path, or another reaction altogether, may exist.", "warnings": "The optimiser's points go through the program's interface for dynamics, which can warn of a trajectory's energy whenever the search jumps to an unrelated structure. A real change of electronic state at a given structure shows against its single point, and is then listed as a doubt.", "states": "All of these are r²SCAN+rVV10's, unless a key names another method. An atom's number is its place in the cell, and a bonded neighbour is any atom within about 1.3 times the sum of the covalent radii, which at a saddle can be a mere contact. Energies count from the surface before the step, with any arriving gas far away. Atoms' moments are Hirshfeld's. A slab's gap and edges are those of the whole thin slab at its k-points, surface states and underside included, so they aren't the material's own. The dipole is the whole cell's, and is positive where its positive end is on top. The room above a site is the mean distance to the inhibitors' nearest heavy atom from points 1.5, 3 and 4.5 Å above it, each counted up to 6 Å. Positions are those of the precursor and the atoms that hold it, with the vacuum along +z.", "rates": "Rates are by transition-state theory, from each named method's energies on r²SCAN+rVV10's structures, with a value for each temperature. The spread is the range of the methods' logarithms. rev-vdW-DF2 and optB88-vdW are close kin, so their agreement shows little. Gases are ideal, with their translation, rigid rotation, symmetry number and spin. Calculated vibrations are r²SCAN+rVV10's harmonic ones, of the whole molecule and of the surface's light atoms that it engages. A small imaginary one counts as real, and any under 50 cm⁻¹ is raised to that. Estimated vibrations come from a rule of ours, which turns a gas's rigid motions into soft vibrations and is fitted to calculated ones, so their prefactors are only typical ones. On 919 calculated states, most of them outside that fit, it misses the free energy's thermal part by 12% on average (about 13-fold in a rate at 280 °C), and by far more with bulky ligands, so it's shifted to match a like calculated state where there is one. Every site is taken to cover 0.2 nm², to match the calculated one, to ignore its neighbours and to trap each molecule that strikes it while it's empty. Desorption follows from that by detailed balance. “At once” marks a constant over kT/h, about 10¹³ s⁻¹, where this theory fails and no spread is given. A reaction's rate is how fast an unreacted site is converted for good, if that were its only reaction. A product can fall back until its by-product leaves, or until a further step uses it up, which is assumed to take a second. Only the time that a site spends unreacted is counted, so a rate can exceed that step's. The rate includes the wait for a molecule, so it can't exceed the collisions, and methods that all reach that limit may still differ on the barrier. Tunnelling, other conformers and a weakly bound molecule's free gliding are left out, so the spread isn't the whole error. These are single steps on an ideal face, and not rates of growth."}, "known_errors": ["This method's transition states missed our check against measurements: r²SCAN+rVV10 put 18 of 19, mostly of small molecules on silicon and metals, lower against the gas than experiments do, and was off by 0.38 eV on average (76% of their mean size, or 3.7 decades in a rate at 250 °C), and rev-vdW-DF2 by 0.30 eV (59%). A second check judged r²SCAN+rVV10's mean errors by pass marks that we fixed beforehand. Its measurements are mostly of small molecules, and its desorptions mostly of weakly bound ones, near 200 K. The 55 free-energy barriers to desorption from metals were 22% off, mostly too high, which passes, but is no better than guessing one value for all (rev-vdW-DF2 was 30% off, mostly too low, and misses). Without Au and Ag r²SCAN+rVV10's error is 32%, which would miss. The 31 on bare oxides and graphite were 18% off, which passes (rev-vdW-DF2 was 29% off, and misses). The 20 prefactors of desorption were 1.5 decades off, mostly too high, which only just passes, but is no better than guessing one value for all. The 16 free-energy barriers to a first reaction on metals were 26% off, mostly too low, which misses (rev-vdW-DF2 was 26% off, mostly too low, and misses). The 14 free-energy barriers to a layer's decomposition on metals were 51% off, mostly too high, which misses, and is no better than guessing one value for all (rev-vdW-DF2 was 50% off, and misses). The worst was four times too high, in a perfect layer that left its fragments no free site, and 3 more layers gave no value. The 10 chances that a precursor reacts at a collision were 4.2 decades off, too high in 8, which misses, and is no better than guessing one value for all (rev-vdW-DF2 was 4.0 decades off, too high in 8, and misses). About half of those references are our estimates from the dose that saturates a face, whereas the calculation is for its best site. The 12 chances that H₂ or CH₄ reacts at a collision with a metal were 1.6 decades off, too high in 12, which passes (rev-vdW-DF2 was 1.0 decades off, too high in 10, and passes). The 43 full layers' densities were 27% off, which misses. On metals the outcome was right for 42 of 43 molecules that react on heating, and 18 of 27 that leave whole, which misses. Another 5 of its slowest cases hadn't ended. No rate was checked for a precursor of Mo, Ru or Hf, on a native oxide, or for any precursor on a layer.", "The layer is one packing in a small periodic cell, on an ideal slab, and a missing molecule repeats in every cell. A real layer has a range of gaps, and boundaries and dirt, and can spread aside to make room. A co-reactant can also change it, as by hydrolysing a silane's remaining ligands. So these numbers don't say whether a real film grows. No barrier in a layer has been checked against a measurement.", "Forty cases on layers were searched again, from another seed and with twice the effort. In r²SCAN+rVV10, 76 bound states moved by 0.06 eV on average (5% of the binding), and three were lower by 0.2 to 0.9 eV. 126 reactions' tops moved by 0.15 eV (13% of their mean distance from the gas's level): 12 were lower by 0.2 to 1.3 eV, and 14 higher by 0.2 to 1.0. So the fastest rate at 250 °C moved over a hundredfold on 17 of 75 faces. Both searches share their potentials and their rules for sites, and can miss the same path.", "Outside the rates, energies are electronic ones, extrapolated to no smearing, with no zero-point, thermal or entropy terms and no spin–orbit coupling. They hold for this slab and coverage, and the slab's size wasn't varied for this case.", "These are calculated steps on ideal slabs, and no forecast of whether or where a film grows, even where the methods agree. A rule that we built on such steps called 22 of 50 published cases of selective deposition rightly (44%), where always saying “no selectivity” gets 25.", "The Si₃N₄ slab isn't in its lowest form. The values here count from the slab as it was prepared, unless they say otherwise."], "doubts": ["This is one patch of 1.2 nm² of one glass, whose sites differ from each other and from other patches'. Its top has tetrahedra that share an edge, which may be unusually reactive."], "on_the_full_layer": {"doubts": ["Some of these results are doubtful; see the notes after them."], "the_layer_alone": {"room_above_the_roomiest_site_Å": 2.7, "gap_eV": {"r²SCAN+rVV10": 3.95, "HSE06-D3(BJ)": 4.95}, "band_edges_from_the_vacuum_eV": {"r²SCAN+rVV10": {"highest_filled": -5.12, "lowest_empty": -1.17}, "HSE06-D3(BJ)": {"highest_filled": -5.76, "lowest_empty": -0.81}}, "dipole_e_Å": 0.1}, "binding": {"value": {"quantity": "adsorption energy of the whole precursor, which is negative where it binds", "eV": {"r²SCAN+rVV10": -0.59, "HSE06-D3(BJ)": -0.54, "optB88-vdW": -0.65, "rev-vdW-DF2": -0.45}, "agreement": "The slab's 4 methods with dispersion agree on the sign, and span 0.20 eV, or 34% of r²SCAN+rVV10's value."}, "held_by": "no bond or hydrogen bond, going by distances", "shortest_distances_Å": {"its Ru to an inhibitor's O": 3.2}, "height_of_its_Ru_above_the_undisturbed_layer's_highest_heavy_atom_Å": -0.9, "bader_charge_of_the_bound_molecule_e": -0.11}, "reactions": [{"sort": "a reaction in which the face's Si–N bond parts", "equation": "RuO₄ → RuO₄*, with new covalent bonds"}, {"sort": "an attack at a C–H bond of the inhibitor's, whose carbon is bonded to C", "equation": "[C₄H₆O₂]H* + RuO₄ → [C₄H₆O₂]ORuO₂(OH)*", "outcome": "DFT converged a saddle, which in the learned potential leads from the whole precursor to the products. On the way in between the inhibitors, the potential found no hump that lay above both its own top of the reaction and a level 1.1 eV under the gas.", "values": [{"quantity": "energy of the saddle, from the layer and the gas apart", "eV": {"r²SCAN+rVV10": 0.62, "HSE06-D3(BJ)": 0.55, "optB88-vdW": 0.59, "rev-vdW-DF2": 0.7}, "agreement": "The slab's 4 methods with dispersion agree on the sign, and span 0.15 eV, or 24% of r²SCAN+rVV10's value."}, {"quantity": "barrier, from the bound precursor to the saddle", "eV": {"r²SCAN+rVV10": 1.22, "HSE06-D3(BJ)": 1.09, "optB88-vdW": 1.24, "rev-vdW-DF2": 1.15}, "agreement": "The slab's 4 methods with dispersion span 0.15 eV, or 12% of r²SCAN+rVV10's value."}, {"quantity": "reaction energy with all the products on the surface, from the layer and the gas apart", "eV": {"r²SCAN+rVV10": -1.27, "HSE06-D3(BJ)": -2.05, "optB88-vdW": -1.09, "rev-vdW-DF2": -0.98}, "agreement": "The slab's 4 methods with dispersion agree on the sign, and span 1.07 eV, or 84% of r²SCAN+rVV10's value."}], "notes": ["In HSE06-D3(BJ) the atoms' moments differ much from r²SCAN+rVV10's in the reaction's top."], "states": [{"state": "the reaction's top", "energy_eV": 0.62, "lengths_Å": {"H100–O157": 1.15, "C92–O158": 2.52, "C92–H100": 1.44}, "height_of_its_Ru_above_the_undisturbed_layer's_highest_heavy_atom_Å": -0.2, "bonded_neighbours_Å": {"C92": "H101 1.10, C91 1.49, C93 1.49", "H100": "O157 1.15", "O157": "H100 1.15, Ru156 1.78", "O158": "Ru156 1.73"}, "bader_charges_e": {"C92": -0.07, "H100": 0.39, "O157": -0.78, "O158": -0.68}, "gap_eV": {"r²SCAN+rVV10": 0.45, "HSE06-D3(BJ)": 1.42}, "dipole_e_Å": -0.18}, {"state": "the products on the surface", "energy_eV": -1.27, "lengths_Å": {"H100–O157": 0.97, "C92–O158": 1.43, "C92–H100": 2.63}, "height_of_its_Ru_above_the_undisturbed_layer's_highest_heavy_atom_Å": 0.6, "bonded_neighbours_Å": {"C92": "H101 1.10, O158 1.43, C93 1.52, C91 1.52", "H100": "O157 0.97", "O157": "H100 0.97, Ru156 1.88", "O158": "C92 1.43, Ru156 1.88"}, "bader_charges_e": {"C92": 0.53, "H100": 0.59, "O157": -0.99, "O158": -0.95}, "gap_eV": {"r²SCAN+rVV10": 1.11, "HSE06-D3(BJ)": 2.04}, "dipole_e_Å": -0.42}], "positions_Å": {"the reaction's top": "C91 3.59 7.91 15.85; C92 2.89 6.80 16.55; C93 1.81 6.05 15.83; H100 2.35 7.00 17.86; H101 3.58 6.14 17.08; Ru156 0.50 8.15 18.68; O157 1.79 6.93 18.87; O158 1.13 8.51 17.11; O159 -1.02 7.44 18.55; O160 0.71 9.46 19.71"}}], "not_searched": ["The clean face's reaction N–H* + RuO₄ → N–RuO₃(OH)* wasn't searched here."], "rates": {"celsius": [150, 250, 350], "gas_pressure_Pa": 10, "log10_collisions_with_a_site_per_second": [4.3, 4.3, 4.2], "the_whole_molecule": {"vibrations": "estimated", "entropy_of_adsorption_J_per_mol_K_at_250_C_and_1_bar": -141, "desorption": {"log10_prefactor_per_second_at_250_C": 15.4, "arrhenius_activation_energy_eV_at_250_C": {"r²SCAN+rVV10": 0.48, "rev-vdW-DF2": 0.34, "optB88-vdW": 0.54, "HSE06-D3(BJ)": 0.43}, "log10_rate_constant_per_second": {"r²SCAN+rVV10": [9.7, 10.8, 11.5], "rev-vdW-DF2": [11.4, 12.2, 12.7], "optB88-vdW": [9.0, 10.2, 11.1], "HSE06-D3(BJ)": [10.2, 11.3, 11.9], "spread": [2.4, 2.0, 1.6]}}, "log10_share_of_sites_taken_if_it_did_not_react": {"r²SCAN+rVV10": [-5.4, -6.5, -7.3], "rev-vdW-DF2": [-7.1, -7.9, -8.4], "optB88-vdW": [-4.7, -6.0, -6.8], "HSE06-D3(BJ)": [-5.9, -7.0, -7.7], "spread": [2.4, 1.9, 1.6]}}, "reactions": [{"equation": "RuO₄ → RuO₄*, with new covalent bonds"}, {"equation": "[C₄H₆O₂]H* + RuO₄ → [C₄H₆O₂]ORuO₂(OH)*, where the inhibitor's group is in square brackets", "vibrations": "calculated and estimated", "over_its_transition_state_from_the_bound_molecule": {"log10_prefactor_per_second_at_250_C": 12.4, "arrhenius_activation_energy_eV_at_250_C": {"r²SCAN+rVV10": 1.08, "rev-vdW-DF2": 1.0, "optB88-vdW": 1.09, "HSE06-D3(BJ)": 0.95}, "log10_rate_constant_per_second": {"r²SCAN+rVV10": [-0.4, 2.1, 3.7], "rev-vdW-DF2": [0.5, 2.8, 4.3], "optB88-vdW": [-0.6, 1.9, 3.6], "HSE06-D3(BJ)": [1.1, 3.3, 4.7], "spread": [1.7, 1.4, 1.1]}}, "log10_reverse_rate_constant_per_second": {"r²SCAN+rVV10": [-9.3, -5.0, -2.1], "rev-vdW-DF2": [-6.7, -2.9, -0.3], "optB88-vdW": [-6.7, -2.9, -0.3], "HSE06-D3(BJ)": [-17.6, -11.8, -7.7], "spread": [10.9, 8.9, 7.4]}, "log10_chance_that_a_colliding_molecule_reacts_before_it_leaves": {"r²SCAN+rVV10": [-10.0, -8.7, -7.8], "rev-vdW-DF2": [-10.9, -9.4, -8.5], "optB88-vdW": [-9.6, -8.4, -7.7], "HSE06-D3(BJ)": [-9.1, -8.0, -7.2], "spread": [1.8, 1.4, 1.3]}, "log10_rate_per_site_per_second_if_it_were_the_only_reaction": {"r²SCAN+rVV10": [-5.7, -4.5, -3.6], "rev-vdW-DF2": [-6.6, -5.1, -4.3], "optB88-vdW": [-5.3, -4.1, -3.4], "HSE06-D3(BJ)": [-4.8, -3.7, -2.9], "spread": [1.8, 1.4, 1.4]}}]}, "notes_on_the_results": {"doubts": ["D3's coefficients for Ru switch near these structures, by a step of about 0.12 eV for each such atom, so HSE06-D3(BJ)'s values are less sure."]}}, "on_the_layer_with_one_molecule_missing": {"the_layer_alone": {"room_above_the_roomiest_site_Å": 3.4, "gap_eV": {"r²SCAN+rVV10": 4.01, "HSE06-D3(BJ)": 4.99}, "band_edges_from_the_vacuum_eV": {"r²SCAN+rVV10": {"highest_filled": -5.32, "lowest_empty": -1.31}, "HSE06-D3(BJ)": {"highest_filled": -5.96, "lowest_empty": -0.97}}, "dipole_e_Å": -0.01}, "binding": {"value": {"quantity": "adsorption energy of the whole precursor, which is negative where it binds", "eV": {"r²SCAN+rVV10": -0.51, "HSE06-D3(BJ)": -0.38, "optB88-vdW": -0.55, "rev-vdW-DF2": -0.39}, "agreement": "The slab's 4 methods with dispersion agree on the sign, and span 0.17 eV, or 33% of r²SCAN+rVV10's value."}, "held_by": "no bond or hydrogen bond, going by distances", "shortest_distances_Å": {"its O to an inhibitor's H": 2.32}, "height_of_its_Ru_above_the_undisturbed_layer's_highest_heavy_atom_Å": -0.9, "bader_charge_of_the_bound_molecule_e": -0.2, "notes": ["HSE06-D3(BJ)'s values are less sure, since the program warned of the bound precursor (excitonic instability, gap may close)."]}, "reactions": [{"sort": "a reaction in which the face's Si–N bond parts", "equation": "RuO₄ → RuO₄*, with new covalent bonds"}, {"sort": "an attack at a C–H bond of the inhibitor's, whose carbon is bonded to C", "equation": "[C₄H₆O₂]H* + RuO₄ → [C₄H₆O₂]ORuO₂(OH)*"}], "not_searched": ["The clean face's reaction N–H* + RuO₄ → N–RuO₃(OH)* wasn't searched here."], "rates": {"celsius": [150, 250, 350], "gas_pressure_Pa": 10, "log10_collisions_with_a_site_per_second": [4.3, 4.3, 4.2], "the_whole_molecule": {"vibrations": "estimated", "entropy_of_adsorption_J_per_mol_K_at_250_C_and_1_bar": -141, "desorption": {"log10_prefactor_per_second_at_250_C": 15.4, "arrhenius_activation_energy_eV_at_250_C": {"r²SCAN+rVV10": 0.39, "rev-vdW-DF2": 0.28, "optB88-vdW": 0.44, "HSE06-D3(BJ)": 0.27}, "log10_rate_constant_per_second": {"r²SCAN+rVV10": [10.7, 11.6, 12.2], "rev-vdW-DF2": [12.0, 12.7, "at once"], "optB88-vdW": [10.2, 11.2, 11.9], "HSE06-D3(BJ)": [12.1, 12.8, "at once"], "spread": [1.9, 1.6, null]}}, "log10_share_of_sites_taken_if_it_did_not_react": {"r²SCAN+rVV10": [-6.4, -7.4, -8.0], "rev-vdW-DF2": [-7.7, -8.5, -8.9], "optB88-vdW": [-5.9, -7.0, -7.7], "HSE06-D3(BJ)": [-7.8, -8.5, -9.0], "spread": [1.9, 1.5, 1.3]}}, "reactions": [{"equation": "RuO₄ → RuO₄*, with new covalent bonds"}, {"equation": "[C₄H₆O₂]H* + RuO₄ → [C₄H₆O₂]ORuO₂(OH)*, where the inhibitor's group is in square brackets", "vibrations": "calculated and estimated", "over_its_transition_state_from_the_bound_molecule": {"log10_prefactor_per_second_at_250_C": 12.3, "arrhenius_activation_energy_eV_at_250_C": {"r²SCAN+rVV10": 1.0, "rev-vdW-DF2": 0.95, "optB88-vdW": 0.99, "HSE06-D3(BJ)": 0.82}, "log10_rate_constant_per_second": {"r²SCAN+rVV10": [0.4, 2.7, 4.2], "rev-vdW-DF2": [1.0, 3.2, 4.7], "optB88-vdW": [0.5, 2.8, 4.3], "HSE06-D3(BJ)": [2.5, 4.4, 5.7], "spread": [2.1, 1.7, 1.5]}}, "log10_reverse_rate_constant_per_second": {"r²SCAN+rVV10": [-6.5, -2.8, -0.2], "rev-vdW-DF2": [-3.5, -0.3, 1.9], "optB88-vdW": [-3.7, -0.5, 1.7], "HSE06-D3(BJ)": [-14.5, -9.3, -5.6], "spread": [11.0, 9.0, 7.5]}, "log10_chance_that_a_colliding_molecule_reacts_before_it_leaves": {"r²SCAN+rVV10": [-10.3, -8.9, -8.2], "rev-vdW-DF2": [-11.0, -9.7, -10.3], "optB88-vdW": [-9.7, -8.5, -9.3], "HSE06-D3(BJ)": [-9.6, -8.4, -7.5], "spread": [1.4, 1.3, 2.8]}, "log10_rate_per_site_per_second_if_it_were_the_only_reaction": {"r²SCAN+rVV10": [-6.0, -4.7, -4.0], "rev-vdW-DF2": [-6.7, -5.4, -6.1], "optB88-vdW": [-5.4, -4.3, -5.1], "HSE06-D3(BJ)": [-5.3, -4.1, -3.3], "spread": [1.4, 1.3, 2.8]}}]}}, "run_times": ["annealing of the layer with the learned potential PET-MAD and D3(BJ), 2 runs (145 to 155 atoms): 853 to 1,160 s each on 16 vCPUs (AMD EPYC, Intel Xeon).", "search for the precursor's poses on the layer with the learned potential PET-MAD and D3(BJ), 2 runs (150 to 160 atoms): 862 to 869 s each on 16 vCPUs (Intel Xeon).", "search for the precursor's reaction in the layer with the learned potential PET-MAD and D3(BJ), 4 runs (150 to 160 atoms): 2,314 to 3,400 s each on 16 vCPUs (AMD EPYC, Intel Xeon).", "r²SCAN+rVV10 relaxation of a molecule in the DFT code, with the learned potential PET-MAD choosing the steps (5 atoms): 27 s on 8 vCPUs (AMD EPYC).", "r²SCAN+rVV10 single point of a molecule in the DFT code, with a search for lower electronic states (5 atoms): 35 s on 8 vCPUs (AMD EPYC).", "r²SCAN+rVV10 relaxation, with the learned potential PET-MAD choosing the steps, 15 runs (145 to 160 atoms): 23 to 174 s each on 16 vCPUs (AMD EPYC, Intel Xeon).", "anneals by molecular dynamics, and relaxations with a learned potential, and not DFT, 5 runs (150 to 160 atoms): 130 to 212 s each on one shared H100.", "r²SCAN+rVV10 single point, with a search for lower electronic states, 10 runs (145 to 160 atoms): 132 to 409 s each on 16 vCPUs (AMD EPYC, Intel Xeon).", "r²SCAN+rVV10 held relaxation, with the learned potential PET-MAD choosing the steps, 2 runs (150 to 160 atoms): 138 to 251 s each on 16 vCPUs (AMD EPYC, Intel Xeon).", "r²SCAN+rVV10 search for a saddle in the DFT code, with the learned potential PET-MAD choosing the steps, 2 runs (150 to 160 atoms): 113 to 263 s each on 16 vCPUs (AMD EPYC, Intel Xeon).", "rev-vdW-DF2 single point, with a search for lower electronic states, 2 runs (145 to 155 atoms): 37 to 50 s each on 16 vCPUs (AMD EPYC, Intel Xeon).", "optB88-vdW single point, with a search for lower electronic states, 2 runs (145 to 155 atoms): 100 to 118 s each on 16 vCPUs (Intel Xeon).", "HSE06-D3(BJ) single point, with a search for lower electronic states, 2 runs (145 to 155 atoms): 307 to 343 s each on 16 vCPUs (Intel Xeon).", "rev-vdW-DF2 single point of a molecule in the DFT code, with a search for lower electronic states (5 atoms): 14 s on 8 vCPUs (AMD EPYC).", "optB88-vdW single point of a molecule in the DFT code, with a search for lower electronic states (5 atoms): 13 s on 8 vCPUs (AMD EPYC).", "HSE06-D3(BJ) single point of a molecule in the DFT code, with a search for lower electronic states (5 atoms): 16 s on 8 vCPUs (AMD EPYC).", "rev-vdW-DF2 single points on 4 structures in the DFT code, with a search for lower electronic states, 2 runs (150 to 160 atoms): 459 to 584 s each on 16 vCPUs (Intel Xeon).", "optB88-vdW single points on 4 structures in the DFT code, with a search for lower electronic states, 2 runs (150 to 160 atoms): 447 to 544 s each on 16 vCPUs (AMD EPYC, Intel Xeon).", "HSE06-D3(BJ) single points on 4 structures in the DFT code, with a search for lower electronic states, 2 runs (150 to 160 atoms): 1,644 to 2,735 s each on 16 vCPUs (AMD EPYC, Intel Xeon).", "r²SCAN+rVV10 force constants by finite differences in the DFT code, 4 runs (145 to 160 atoms): 123 to 1,287 s each on 16 vCPUs (AMD EPYC, Intel Xeon).", "r²SCAN+rVV10 force constants by finite differences in the DFT code (5 atoms): 96 s on 8 vCPUs (AMD EPYC)."]}